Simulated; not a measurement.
{"material": "amorphous SiO₂/largely crystalline HfO₂ with an oxide layer of 75% W and 25% Yb", "family": "dipole layers between amorphous silica and largely crystalline hafnia", "design": {"dopant": "W", "codopant": "Yb", "share": 25}, "added_cations_1e14_per_cm2": {"W": 5.44, "Yb": 1.81}, "method": "Learned potentials made this structure. NEP89 quenched the two films, and PET-MAD relaxed them, and then, with every mass set to 25 u, melted the middle of the stack at 5000 K, held it at 3200 K for 4.5 ps, cooled it to 1400 K in 9 ps and then to 100 K, and relaxed it. r²SCAN in VASP at 420 eV (PAW, Γ point, dipole correction) then relaxed it for up to 12 steps, towards 0.12 eV/Å. Atoms tagged 0 stayed where the potentials put them, and those tagged 2 moved as one body. A threshold shift is the vacuum step of a blank, which is the same stack with a layer of HfO₂, less this stack's. The learned potential is poor for open 4f shells, so it melted Lu in place of Yb, and only the DFT relaxation tells the two apart. There Yb is trivalent, with its 4f electrons held in the core, so their levels are left out of the gap. Our DFT code has no PAW file of Eu, Gd or Yb with 4f in the core, so VASP calculated these cells. The undoped ones are our DFT code's.", "check_against_measurements": "This method missed its check: for six elements, differences between mean shifts were 0.32 V off, where 0.25 was allowed and predicting no change gives 0.44. That supports a large change's direction, and not its size. The other quantities are unchecked. No measured shift was compared for W. No measured shift was compared for Yb.", "limits": "There is no silicon channel, gate metal or fixed charge, and the layer was put at the interface by hand. The potentials have no explicit long-range electrostatics. PET-MAD's energies favour large dipoles more than r²SCAN's do, so it probably exaggerates differences between layers. The slab's free faces can set its gap. The melt's height is fixed by an assumed volume for each oxide, which the added thickness mostly repeats.", "note": "This is one small glass. Its step scatters from glass to glass by 0.6 to 1.2 V, depending on the layer, so only the mean of many is a prediction. A state's shares are of its weight inside VASP's PAW spheres, and another division would give other shares.", "zero_of_the_shifts": "The blank only adds HfO₂ to HfO₂, which should shift nothing, yet its vacuum step lies 0.26 ± 0.05 V from that of the stack with no layer, for an unknown cause. So the zero of these shifts is unsure by about that much, and those from the blank were mostly more negative than the measured ones. This layer's mean shift is negative from the blank and positive from the stack with no layer, so the calculation doesn't show which way it moves a threshold.", "threshold_shift_of_all_cells_V": {"mean": -0.183, "standard_error": 0.09, "cells": 126, "mean_from_the_stack_with_no_layer": 0.083}, "r2SCAN": {"vacuum_step_hafnia_less_silica_eV": -1.636, "slab_gap_eV": 3.077, "highest_filled_state_shares": {"O": 0.95, "Si": 0.0, "Hf": 0.01, "W": 0.01, "Yb": 0.03}, "lowest_empty_state_shares": {"O": 0.2, "Si": 0.0, "Hf": 0.04, "W": 0.75, "Yb": 0.02}, "threshold_shift_V": 0.208, "largest_force_left_eV_per_angstrom": 0.29, "dopants": {"W": {"effective_coordination_number": 4.57, "oxygen_bond_angstrom": 1.849, "share_of_its_oxygens_on_Si": 0.07, "share_of_its_oxygens_on_Hf": 0.56}, "Yb": {"effective_coordination_number": 5.17, "oxygen_bond_angstrom": 2.186, "share_of_its_oxygens_on_Si": 0.36, "share_of_its_oxygens_on_Hf": 0.36}}, "Si_O_Si_bridges": 44, "oxygens_on_one_Si": 8, "O_O_bonds": 0}, "structure_from_the_learned_potentials": {"cell_angstrom": [10.5, 10.5, 30.0], "elements": "O Si Si Si O O O Si O O O Si Si O Si O Si Si Si O Si O O Si O O O Si Si O O O O O Si O O Si O O Si O O O O Si O O Si O O O O Si O Si O O O Si Si O O Si O O O O O O O O O O O O O O O Hf O O O Hf O O O Hf O O Hf O Hf O O O O Hf O O O Hf O O Hf O O Hf Hf Hf O O O Hf O Hf O O O O O Hf Hf Hf Hf O O O Hf Hf O O Hf O O O Hf Hf Hf O Hf O O O O W O O O Yb O O O O O W O O W O Yb W O O O W O O O O O O W", "tags": "00111100000110111001000110100110001110100111110011010100111110001101111012212111111212121221211121122221122121122121221212122111122212221121222111111111111111111111111111111", "positions_angstrom": [[3.377, 3.662, 5.727], [4.443, 4.417, 6.711], [7.429, 6.918, 8.658], [3.78, 0.733, 12.079], [6.58, 4.223, 19.451], [0.993, 5.702, 11.088], [4.053, 10.207, 8.176], [3.452, 9.07, 7.173], [10.32, 10.194, 5.541], [0.429, 7.787, 6.824], [9.6, 4.135, 7.039], [3.691, 8.37, 11.797], [4.834, 10.023, 9.579], [0.727, 4.237, 5.083], [5.554, 3.069, 12.198], [4.357, 0.699, 10.559], [0.8, 7.315, 11.07], [1.226, 7.245, 8.172], [0.24, 4.218, 8.157], [9.018, 4.01, 15.03], [5.361, 7.169, 6.655], [0.87, 9.965, 7.996], [9.397, 2.346, 5.05], [8.269, 7.498, 11.441], [0.733, 1.278, 9.846], [4.699, 8.564, 6.269], [2.563, 1.551, 18.978], [9.644, 3.925, 5.452], [10.428, 0.563, 8.671], [2.095, 8.037, 11.697], [9.036, 0.125, 9.343], [4.219, 6.012, 6.588], [7.773, 5.666, 7.683], [6.551, 6.678, 5.663], [1.533, 2.122, 10.94], [5.246, 3.24, 10.582], [10.111, 3.928, 9.587], [0.819, 9.331, 6.496], [4.595, 1.89, 12.831], [2.749, 7.837, 8.011], [1.814, 3.294, 5.93], [8.239, 8.326, 8.479], [2.212, 1.145, 12.013], [3.866, 9.729, 12.68], [5.087, 4.49, 12.874], [3.952, 5.545, 12.414], [6.019, 4.172, 6.318], [0.948, 5.666, 8.269], [7.861, 9.562, 9.49], [6.402, 10.177, 9.21], [9.992, 1.498, 7.417], [9.86, 7.614, 11.727], [1.41, 1.772, 5.52], [3.94, 3.906, 9.878], [2.364, 9.515, 6.045], [7.235, 5.285, 6.173], [4.418, 7.101, 12.479], [2.598, 3.034, 10.155], [0.643, 7.831, 9.552], [10.42, 4.507, 11.082], [6.846, 8.535, 18.238], [4.112, 3.984, 8.236], [5.928, 7.349, 8.183], [10.37, 1.303, 5.836], [7.705, 6.53, 10.228], [0.504, 3.108, 11.784], [1.483, 3.366, 7.528], [7.801, 8.998, 11.008], [4.403, 8.65, 10.353], [8.285, 7.609, 15.803], [3.682, 5.255, 10.799], [8.346, 4.826, 5.057], [1.025, 4.729, 15.826], [3.393, 5.249, 23.132], [10.392, 10.498, 23.129], [5.948, 8.77, 14.727], [6.891, 7.777, 22.942], [5.591, 3.944, 16.92], [10.34, 1.109, 19.378], [3.282, 7.934, 20.858], [2.744, 7.106, 19.085], [1.665, 1.255, 21.279], [1.472, 9.021, 21.225], [10.393, 3.775, 24.518], [8.195, 9.364, 17.813], [8.641, 2.482, 24.89], [8.585, 1.31, 21.289], [1.642, 1.112, 23.412], [5.197, 1.683, 21.28], [5.141, 7.734, 24.898], [3.393, 3.774, 24.515], [4.751, 2.346, 18.654], [5.144, 1.111, 23.412], [5.513, 8.556, 17.391], [1.627, 6.471, 21.269], [4.91, 6.258, 18.157], [3.391, 2.523, 22.929], [6.636, 2.275, 17.426], [6.592, 9.289, 19.698], [1.646, 4.922, 24.949], [3.392, 10.496, 23.126], [8.642, 6.367, 23.429], [1.641, 2.481, 24.883], [7.334, 1.444, 19.12], [1.601, 5.308, 19.452], [8.642, 10.178, 24.946], [10.393, 5.251, 23.137], [7.018, 7.72, 20.889], [10.391, 9.031, 24.525], [1.628, 10.352, 19.707], [5.143, 7.03, 21.226], [5.142, 2.48, 24.884], [10.385, 2.527, 22.931], [8.604, 5.153, 19.116], [5.143, 4.921, 24.948], [10.386, 7.813, 20.836], [10.383, 7.778, 22.943], [8.64, 7.735, 24.904], [4.134, 4.334, 20.277], [6.891, 2.525, 22.93], [5.328, 0.858, 16.732], [8.642, 1.114, 23.415], [8.696, 10.415, 19.591], [5.144, 6.363, 23.426], [6.894, 3.774, 24.517], [8.734, 9.031, 21.045], [0.012, 9.11, 19.111], [7.442, 7.054, 18.858], [3.612, 7.842, 17.358], [3.392, 9.03, 24.521], [6.894, 5.25, 23.134], [1.643, 10.177, 24.943], [10.446, 2.644, 20.664], [5.141, 10.176, 24.944], [1.64, 7.735, 24.896], [8.644, 4.923, 24.95], [6.99, 2.605, 20.768], [3.423, 2.495, 20.665], [6.892, 9.029, 24.524], [8.765, 3.798, 20.67], [1.642, 6.364, 23.426], [6.893, 10.496, 23.129], [3.39, 7.774, 22.941], [8.589, 6.451, 21.227], [2.724, 5.437, 13.529], [3.657, 1.074, 17.426], [0.044, 4.026, 18.77], [2.902, 9.854, 17.411], [10.358, 2.18, 16.506], [10.019, 7.93, 17.249], [7.589, 7.27, 12.9], [3.536, 9.621, 19.939], [9.414, 5.744, 17.154], [7.918, 1.348, 16.1], [7.05, 2.696, 12.541], [7.57, 8.407, 14.399], [8.458, 9.966, 14.316], [1.646, 3.759, 20.762], [9.539, 0.769, 15.512], [8.314, 3.602, 17.615], [8.918, 3.123, 13.098], [9.882, 4.043, 16.564], [1.513, 7.174, 16.8], [3.586, 6.99, 15.535], [2.879, 1.963, 16.218], [4.73, 4.54, 18.446], [10.354, 6.482, 19.297], [2.938, 4.522, 18.037], [10.044, 1.442, 13.956], [9.139, 4.819, 11.945], [10.414, 9.865, 16.162], [0.799, 7.222, 14.281], [1.928, 6.239, 15.105]]}, "structure_after_r2SCAN": {"cell_angstrom": [10.5, 10.5, 30.0], "elements": "O Si Si Si O O O Si O O O Si Si O Si O Si Si Si O Si O O Si O O O Si Si O O O O O Si O O Si O O Si O O O O Si O O Si O O O O Si O Si O O O Si Si O O Si O O O O O O O O O O O O O O O Hf O O O Hf O O O Hf O O Hf O Hf O O O O Hf O O O Hf O O Hf O O Hf Hf Hf O O O Hf O Hf O O O O O Hf Hf Hf Hf O O O Hf Hf O O Hf O O O Hf Hf Hf O Hf O O O O W O O O Yb O O O O O W O O W O Yb W O O O W O O O O O O W", "tags": "00111100000110111001000110100110001110100111110011010100111110001101111012212111111212121221211121122221122121122121221212122111122212221121222111111111111111111111111111111", "positions_angstrom": [[3.377, 3.662, 5.727], [4.443, 4.417, 6.711], [7.439, 6.917, 8.638], [3.851, 0.671, 12.094], [6.76, 3.302, 19.478], [1.033, 5.644, 11.097], [4.053, 10.207, 8.176], [3.452, 9.07, 7.173], [10.32, 10.194, 5.541], [0.429, 7.787, 6.824], [9.6, 4.135, 7.039], [3.715, 8.305, 11.823], [4.841, 9.966, 9.577], [0.727, 4.237, 5.083], [5.678, 2.979, 12.119], [4.413, 0.644, 10.571], [0.829, 7.259, 11.097], [1.226, 7.245, 8.172], [0.24, 4.218, 8.157], [9.248, 3.466, 15.013], [5.361, 7.169, 6.655], [0.87, 9.965, 7.996], [9.397, 2.346, 5.05], [8.306, 7.398, 11.409], [0.759, 1.233, 9.853], [4.699, 8.564, 6.269], [2.814, 0.589, 19.029], [9.644, 3.925, 5.452], [10.428, 0.563, 8.671], [2.108, 7.996, 11.748], [9.038, 0.125, 9.361], [4.219, 6.012, 6.588], [7.773, 5.666, 7.683], [6.551, 6.678, 5.663], [1.622, 2.032, 10.932], [5.338, 3.16, 10.509], [10.155, 3.897, 9.603], [0.819, 9.331, 6.496], [4.658, 1.87, 12.792], [2.749, 7.837, 8.011], [1.814, 3.294, 5.93], [8.26, 8.319, 8.465], [2.273, 1.046, 12.017], [3.956, 9.665, 12.701], [5.311, 4.435, 12.791], [4.079, 5.418, 12.405], [6.019, 4.172, 6.318], [0.948, 5.666, 8.269], [7.889, 9.531, 9.508], [6.414, 10.101, 9.227], [9.992, 1.498, 7.417], [9.882, 7.507, 11.779], [1.41, 1.772, 5.52], [4.005, 3.829, 9.861], [2.364, 9.515, 6.045], [7.235, 5.285, 6.173], [4.406, 7.008, 12.494], [2.693, 2.92, 10.142], [0.664, 7.805, 9.582], [10.479, 4.427, 11.116], [7.027, 7.676, 18.275], [4.112, 3.984, 8.236], [5.928, 7.349, 8.183], [10.37, 1.303, 5.836], [7.774, 6.467, 10.171], [0.618, 3.03, 11.781], [1.483, 3.366, 7.528], [7.865, 8.918, 11.012], [4.389, 8.596, 10.357], [8.338, 6.953, 15.721], [3.753, 5.152, 10.807], [8.346, 4.826, 5.057], [1.272, 4.098, 15.852], [3.586, 4.328, 23.135], [10.585, 9.577, 23.132], [5.925, 8.276, 14.819], [7.085, 6.856, 22.945], [5.753, 3.181, 16.948], [10.543, 0.198, 19.416], [3.44, 6.911, 20.85], [2.841, 6.092, 19.11], [1.878, 0.307, 21.295], [1.702, 8.098, 21.224], [10.586, 2.854, 24.521], [8.373, 8.521, 17.862], [8.834, 1.561, 24.892], [8.777, 0.402, 21.307], [1.835, 0.191, 23.415], [5.39, 0.778, 21.281], [5.335, 6.813, 24.901], [3.586, 2.853, 24.518], [4.946, 1.535, 18.69], [5.337, 0.19, 23.415], [5.707, 7.737, 17.424], [1.828, 5.543, 21.32], [5.065, 5.468, 18.312], [3.584, 1.602, 22.932], [6.84, 1.556, 17.484], [6.767, 8.414, 19.75], [1.839, 4.001, 24.952], [3.585, 9.575, 23.129], [8.835, 5.446, 23.432], [1.835, 1.56, 24.886], [7.566, 0.594, 19.12], [1.767, 4.362, 19.481], [8.836, 9.257, 24.949], [10.586, 4.33, 23.14], [7.2, 6.835, 20.908], [10.584, 8.11, 24.528], [1.82, 9.415, 19.714], [5.335, 6.118, 21.251], [5.336, 1.559, 24.887], [10.578, 1.606, 22.934], [8.81, 4.324, 19.145], [5.336, 4.0, 24.951], [10.58, 6.914, 20.851], [10.576, 6.857, 22.946], [8.833, 6.814, 24.907], [4.265, 3.457, 20.332], [7.084, 1.604, 22.932], [5.563, 0.151, 16.715], [8.835, 0.194, 23.418], [8.89, 9.53, 19.61], [5.338, 5.442, 23.429], [7.087, 2.853, 24.52], [8.932, 8.124, 21.036], [0.212, 8.198, 19.097], [7.614, 6.193, 18.896], [3.774, 7.1, 17.516], [3.586, 8.109, 24.524], [7.088, 4.329, 23.137], [1.837, 9.256, 24.946], [10.619, 1.692, 20.728], [5.334, 9.256, 24.947], [1.833, 6.814, 24.899], [8.837, 4.002, 24.953], [7.187, 1.706, 20.769], [3.617, 1.598, 20.686], [7.086, 8.108, 24.527], [8.988, 2.878, 20.615], [1.836, 5.443, 23.429], [7.086, 9.576, 23.132], [3.583, 6.854, 22.944], [8.746, 5.555, 21.265], [2.866, 5.13, 13.495], [3.87, 0.293, 17.39], [0.25, 3.178, 18.639], [3.139, 9.083, 17.246], [10.545, 1.534, 16.366], [10.145, 7.324, 17.025], [7.512, 6.976, 12.763], [3.671, 8.462, 19.665], [9.654, 5.103, 17.209], [8.071, 0.709, 16.106], [7.159, 2.499, 12.387], [7.538, 7.871, 14.412], [8.461, 9.405, 14.267], [1.789, 2.799, 20.762], [9.636, 0.198, 15.35], [8.484, 2.926, 17.566], [9.045, 2.8, 13.003], [10.104, 3.396, 16.578], [1.694, 6.6, 16.856], [3.797, 6.257, 15.704], [3.051, 1.241, 16.233], [4.89, 3.721, 18.492], [10.534, 5.496, 19.465], [3.108, 3.641, 18.05], [10.02, 0.93, 13.76], [9.211, 4.634, 12.025], [10.478, 9.26, 16.019], [0.835, 6.65, 14.453], [2.075, 5.669, 15.177]]}, "run_times": ["melt and quench of 2 cells with the learned potential PET-MAD, 64 runs (173 atoms): 2,274 to 6,916 s each on 4 vCPUs (AMD EPYC, Intel Xeon).", "r²SCAN relaxation in VASP, 128 runs (173 atoms): 1,358 to 14,206 s each on 16 vCPUs (AMD EPYC, Intel Xeon).", "HSE06 single point in VASP, 4 runs (173 atoms): 2,264 to 3,886 s each on 16 vCPUs (AMD EPYC, Intel Xeon)."]}